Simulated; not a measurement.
{"formula": "La3SiN4F", "space_group": "Pnma", "property": "spin–orbit splittings at the band edges", "method": {"name": "r²SCAN with spin–orbit coupling", "program": "dft", "known_error": "In our tests on 11 semiconductors with no atom heavier than tellurium, r²SCAN's split-off energies were typically 5% under the measured ones (in Carrier and Wei, arXiv:cond-mat/0403409), while its gaps are usually too narrow, and its spin splittings have had only one test against measurement (Sakano et al., arXiv:1205.3005)."}, "notes": ["The bands, and so the gap, were made self-consistent with spin–orbit coupling, with no atom moved.", "The crystal has an inversion, which with time reversal keeps every level twofold, so no band's spins are split.", "Coordinates of k are in the reciprocal axes of the conventional cell.", "The remaining notes are on the crystal's structure and ground state.", "The gap in r²SCAN is typically 20 to 30% too narrow, by our tests."], "structure": {"cell": {"a": 9.936, "b": 7.739, "c": 6.9}, "sites": [["La", "4c", 0.0335, 0.25, 0.0861], ["La", "8d", 0.1624, 0.0253, 0.5995], ["Si", "4c", 0.3935, 0.25, 0.809], ["N", "4c", 0.2232, 0.25, 0.8731], ["N", "4c", 0.4925, 0.25, 0.0199], ["N", "8d", 0.0777, 0.5568, 0.1906], ["F", "4c", 0.2736, 0.25, 0.3378]], "relaxed_in": "r²SCAN", "starting_structure": "a calculated one from the Materials Project"}, "values": {"r²SCAN_gap_without_the_coupling_eV": 2.37, "r²SCAN_gap_with_the_coupling_eV": 2.37, "valence_top_at": "near k = (0.35, 0, 0.4)", "conduction_bottom_at": "Γ", "valence_spin_splitting_meV": 0, "valence_spin_splitting_coefficient_α_eV_Å": 0, "conduction_spin_splitting_meV": 0, "conduction_spin_splitting_coefficient_α_eV_Å": 0}, "ground_state": {"method": "r²SCAN", "program": "dft", "energy_above_hull_meV_per_atom": 0, "magnetic_order": "none"}, "notes_on_the_results": {"notes": ["Without the coupling, neither edge is a threefold level that lies clear of the other bands, so no split-off energy is given."]}, "run_times": {"this_property": ["r²SCAN+SOC single point with band energies (36 atoms, 24 k-points, with a search for the band edges over many further k-points): 58 s on 16 vCPUs (AMD EPYC)."]}}